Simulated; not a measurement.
{"material": "amorphous Al₂Hf₂O₇ on Si", "family": "amorphous insulators on silicon, germanium and other cubic channels", "design": {"channel": "Si", "host": "Al", "guest": "Hf", "share": 0.5, "nitrogen": 0}, "what": "one cell of amorphous Al₂Hf₂O₇", "formula": "Al20Hf20O70", "method": "Quenched from the melt with the learned potential PET-MAD, which also gave the vibrations, and relaxed with its cell in r²SCAN (our DFT code). The gap with vibrations is from one snapshot, so its difference from the gap at rest is noisy. A gap is at Γ. It passes over one filled level for every 20 anions, and up to as many empty ones that are spread over fewer than ten atoms. The optical permittivity is from r²SCAN in VASP.", "check_against_measurements": {"summary": "This method failed its check, against internal photoemission from one group on 12 channels and photoemission from seven groups on silicon. Between channels, a change in the insulator's conduction edge over the channel's valence edge was 0.68 eV off (root mean square), where 0.5 was allowed and predicting no change gives 0.70. A change of insulator was 0.69 eV off for electrons, against 0.64, and 0.87 for holes, against 0.92. Without silica, both were about twice as far off as predicting no change. Against internal photoemission, the conduction edges of insulators other than silica lay 0.5 eV too low on silicon, on average, and 0.5 eV too high on germanium. Barriers for holes were 0.7 eV too high on average, and Al₂O₃'s and HfO₂'s on silicon 0.9 to 2.3 eV too high. Nine of the alloy channels weren't compared, SiGe among them. The channel's gap, which the barrier for electrons subtracts, is unchecked, as are the density, the permittivity and the bonds.", "properties": {}}, "caveats": ["By our own rule, a cell is partly crystallised if its cations' strongest Bragg peak is over half a perfect crystal's. Glassy ones have 0.15 to 0.4 of it, and some lie between.", "The hybrid's gaps of these glasses can miss those of real films by about 2 eV either way. Silica's is 9.9 eV against a measured 8.9 (Afanas'ev and Stesmans, 2000)."], "quench_ps": 13.8, "partly_crystallised": false, "density_g_cm3": 6.565, "optical_permittivity_zz": 3.478, "gap_ev": {"r2scan": 4.592, "hse06": 5.704, "dielectric_dependent_pbe0": 6.827, "dielectric_dependent_pbe0_with_vibrations": 6.602}, "cations": {"Al": {"anions_around": 4.9, "median_bond_angstrom": 1.833}, "Hf": {"anions_around": 6.4, "median_bond_angstrom": 2.109}}, "largest_force_left_ev_angstrom": 0.024, "structure_from_learned_potential": {"lattice_angstrom": [[11.041, 0.0, 0.0], [0.0, 11.041, 0.0], [0.0, 0.0, 11.041]], "sites_fractional": [["O", 0.2379, 0.8819, 0.723], ["Hf", 0.2799, 0.9246, 0.1065], ["O", 0.1365, 0.5898, 0.8914], ["O", 0.4862, 0.7944, 0.6649], ["O", 0.4114, 0.504, 0.4204], ["Hf", 0.0182, 0.2135, 0.6881], ["Hf", 0.538, 0.6345, 0.7341], ["Hf", 0.6999, 0.3283, 0.6494], ["Hf", 0.4416, 0.1491, 0.5379], ["O", 0.9648, 0.5021, 0.1998], ["Al", 0.0065, 0.9128, 0.4505], ["O", 0.571, 0.4643, 0.6746], ["O", 0.5481, 0.6755, 0.3447], ["O", 0.6994, 0.888, 0.5392], ["O", 0.6854, 0.7415, 0.8015], ["O", 0.3615, 0.5537, 0.6327], ["Al", 0.3922, 0.2608, 0.2716], ["O", 0.8635, 0.6223, 0.9374], ["O", 0.5038, 0.3688, 0.2504], ["O", 0.3902, 0.8007, 0.0142], ["Al", 0.5401, 0.5177, 0.3008], ["Al", 0.0993, 0.8129, 0.6494], ["Al", 0.4836, 0.9998, 0.2881], ["O", 0.3625, 0.6822, 0.8259], ["O", 0.1376, 0.8328, 0.0437], ["O", 0.1856, 0.1714, 0.7666], ["O", 0.274, 0.0621, 0.5322], ["Al", 0.862, 0.3696, 0.1798], ["O", 0.6904, 0.7786, 0.0464], ["O", 0.7797, 0.4047, 0.0428], ["Hf", 0.7985, 0.767, 0.6534], ["Al", 0.7704, 0.5544, 0.4522], ["O", 0.8971, 0.6258, 0.6965], ["O", 0.9434, 0.1393, 0.8571], ["O", 0.7153, 0.1642, 0.4303], ["Hf", 0.7091, 0.5656, 0.9985], ["O", 0.2949, 0.443, 0.8323], ["Al", 0.5567, 0.1008, 0.8137], ["O", 0.8428, 0.2023, 0.6399], ["O", 0.1417, 0.3117, 0.2722], ["Al", 0.2983, 0.9196, 0.4494], ["O", 0.5445, 0.5828, 0.9161], ["O", 0.7321, 0.2617, 0.2225], ["O", 0.4727, 0.0109, 0.1277], ["Hf", 0.3842, 0.8773, 0.829], ["Al", 0.1772, 0.2857, 0.432], ["Al", 0.0371, 0.4356, 0.3329], ["Al", 0.4149, 0.1246, 0.038], ["O", 0.3547, 0.7646, 0.4608], ["O", 0.8101, 0.9448, 0.7398], ["O", 0.95, 0.2467, 0.1072], ["Hf", 0.9912, 0.5116, 0.6076], ["O", 0.9026, 0.919, 0.9581], ["Al", 0.6237, 0.2897, 0.3457], ["Hf", 0.7175, 0.8954, 0.9126], ["O", 0.6747, 0.6577, 0.5599], ["O", 0.3297, 0.2591, 0.4191], ["O", 0.0139, 0.8615, 0.3012], ["O", 0.6118, 0.1401, 0.6635], ["O", 0.148, 0.6452, 0.6346], ["O", 0.7392, 0.3263, 0.8231], ["O", 0.3798, 0.2987, 0.6485], ["O", 0.1401, 0.4412, 0.47], ["Hf", 0.9864, 0.9333, 0.1297], ["Al", 0.9576, 0.976, 0.8105], ["O", 0.3212, 0.9432, 0.2886], ["O", 0.3177, 0.019, 0.953], ["O", 0.9515, 0.8107, 0.5594], ["O", 0.152, 0.8728, 0.5001], ["O", 0.4726, 0.2064, 0.9122], ["Hf", 0.9788, 0.6762, 0.2806], ["O", 0.0782, 0.2105, 0.5226], ["Al", 0.4055, 0.6437, 0.9834], ["Hf", 0.7644, 0.0543, 0.5688], ["O", 0.5041, 0.154, 0.3308], ["O", 0.0186, 0.817, 0.7939], ["Hf", 0.8163, 0.2284, 0.9517], ["O", 0.3238, 0.2054, 0.1407], ["O", 0.6766, 0.4575, 0.3688], ["O", 0.5507, 0.9446, 0.8544], ["O", 0.6007, 0.8932, 0.3077], ["Hf", 0.3231, 0.2671, 0.8146], ["O", 0.4652, 0.9717, 0.4696], ["O", 0.1239, 0.06, 0.1317], ["Al", 0.1271, 0.2301, 0.1242], ["O", 0.1749, 0.3187, 0.9964], ["Hf", 0.2664, 0.6072, 0.4642], ["O", 0.6969, 0.0933, 0.9229], ["O", 0.7971, 0.6905, 0.3367], ["O", 0.62, 0.5813, 0.1583], ["O", 0.5547, 0.3095, 0.5049], ["O", 0.0411, 0.3871, 0.7211], ["Hf", 0.0136, 0.7142, 0.944], ["Al", 0.2153, 0.469, 0.9744], ["Hf", 0.8544, 0.155, 0.3092], ["Al", 0.2212, 0.0383, 0.6807], ["O", 0.8135, 0.4421, 0.5721], ["Al", 0.2514, 0.5816, 0.7549], ["O", 0.3181, 0.5455, 0.0639], ["O", 0.0522, 0.0142, 0.6819], ["O", 0.9194, 0.3237, 0.3363], ["O", 0.9411, 0.7458, 0.1188], ["O", 0.1488, 0.6293, 0.3268], ["Hf", 0.5442, 0.8003, 0.4838], ["Al", 0.4497, 0.4262, 0.5656], ["O", 0.9073, 0.0356, 0.4493], ["O", 0.8461, 0.0213, 0.1899], ["Hf", 0.6692, 0.7505, 0.2265], ["O", 0.3982, 0.0703, 0.7283], ["O", 0.9407, 0.5528, 0.4284]]}, "structure_after_r2scan": {"lattice_angstrom": [[11.055, -0.113, 0.084], [-0.113, 11.076, -0.324], [0.084, -0.324, 10.814]], "sites_fractional": [["O", 0.2418, 0.8788, 0.7239], ["Hf", 0.2642, 0.9226, 0.1067], ["O", 0.1201, 0.5875, 0.9043], ["O", 0.4844, 0.7924, 0.6632], ["O", 0.4111, 0.4978, 0.4064], ["Hf", 0.0153, 0.1938, 0.668], ["Hf", 0.5438, 0.6399, 0.7301], ["Hf", 0.6919, 0.3317, 0.6384], ["Hf", 0.435, 0.1493, 0.534], ["O", 0.9654, 0.511, 0.1898], ["Al", 0.0144, 0.9184, 0.4745], ["O", 0.5686, 0.47, 0.6635], ["O", 0.5545, 0.6689, 0.3315], ["O", 0.6987, 0.8873, 0.5479], ["O", 0.6842, 0.7565, 0.8028], ["O", 0.3556, 0.5506, 0.6218], ["Al", 0.3979, 0.2499, 0.2722], ["O", 0.8404, 0.6086, 0.9501], ["O", 0.513, 0.3531, 0.2393], ["O", 0.3801, 0.8034, 0.0135], ["Al", 0.5444, 0.5109, 0.2864], ["Al", 0.1036, 0.8064, 0.654], ["Al", 0.494, 0.9905, 0.2775], ["O", 0.3613, 0.6804, 0.8232], ["O", 0.1176, 0.818, 0.0665], ["O", 0.182, 0.1786, 0.7427], ["O", 0.2687, 0.0561, 0.5249], ["Al", 0.8768, 0.3551, 0.1777], ["O", 0.6658, 0.8241, 0.0556], ["O", 0.7801, 0.3715, 0.0488], ["Hf", 0.8026, 0.7651, 0.6556], ["Al", 0.7727, 0.5554, 0.4485], ["O", 0.8972, 0.6256, 0.7089], ["O", 0.97, 0.1308, 0.852], ["O", 0.7361, 0.1927, 0.48], ["Hf", 0.7017, 0.5074, 0.9709], ["O", 0.2831, 0.4483, 0.8238], ["Al", 0.5458, 0.1115, 0.8145], ["O", 0.8307, 0.2079, 0.7002], ["O", 0.1549, 0.3286, 0.2549], ["Al", 0.3026, 0.9097, 0.4446], ["O", 0.5427, 0.5875, 0.9097], ["O", 0.7577, 0.2539, 0.2509], ["O", 0.4831, 0.0181, 0.1199], ["Hf", 0.3858, 0.872, 0.8276], ["Al", 0.1701, 0.2912, 0.414], ["Al", 0.0594, 0.46, 0.3168], ["Al", 0.4105, 0.1189, 0.0356], ["O", 0.3615, 0.7575, 0.4499], ["O", 0.8205, 0.9468, 0.7429], ["O", 0.9703, 0.2556, 0.079], ["Hf", 0.9877, 0.5076, 0.6075], ["O", 0.8952, 0.9291, 0.9693], ["Al", 0.63, 0.2932, 0.3419], ["Hf", 0.7093, 0.9135, 0.9174], ["O", 0.6774, 0.6559, 0.5614], ["O", 0.3217, 0.2547, 0.4167], ["O", 0.014, 0.8682, 0.3153], ["O", 0.5992, 0.149, 0.6656], ["O", 0.1467, 0.6421, 0.6393], ["O", 0.7193, 0.3699, 0.827], ["O", 0.383, 0.3015, 0.6503], ["O", 0.141, 0.4422, 0.473], ["Hf", 0.9743, 0.9418, 0.1457], ["Al", 0.9669, 0.9715, 0.8186], ["O", 0.3285, 0.9351, 0.2823], ["O", 0.3089, 0.0132, 0.952], ["O", 0.9572, 0.8021, 0.5641], ["O", 0.1595, 0.854, 0.4986], ["O", 0.4629, 0.2126, 0.9181], ["Hf", 0.9717, 0.6836, 0.2862], ["O", 0.0552, 0.2044, 0.4805], ["Al", 0.4059, 0.6467, 0.9816], ["Hf", 0.7533, 0.0513, 0.5991], ["O", 0.5087, 0.1462, 0.3363], ["O", 0.0233, 0.8161, 0.8074], ["Hf", 0.8308, 0.2392, 0.913], ["O", 0.3164, 0.1928, 0.1448], ["O", 0.6749, 0.4588, 0.364], ["O", 0.5455, 0.9594, 0.8519], ["O", 0.6054, 0.882, 0.3028], ["Hf", 0.3142, 0.2713, 0.8193], ["O", 0.467, 0.9668, 0.4718], ["O", 0.1205, 0.058, 0.1288], ["Al", 0.1345, 0.2293, 0.1119], ["O", 0.1975, 0.3142, 0.9838], ["Hf", 0.2699, 0.6029, 0.4579], ["O", 0.6999, 0.1151, 0.9083], ["O", 0.7956, 0.6876, 0.3439], ["O", 0.6268, 0.5668, 0.1397], ["O", 0.5503, 0.3106, 0.4963], ["O", 0.0262, 0.3694, 0.706], ["Hf", 0.9925, 0.7084, 0.952], ["Al", 0.2101, 0.4739, 0.9738], ["Hf", 0.8816, 0.1791, 0.3669], ["Al", 0.2297, 0.0328, 0.6811], ["O", 0.813, 0.438, 0.5644], ["Al", 0.2505, 0.5813, 0.7493], ["O", 0.3187, 0.5499, 0.0627], ["O", 0.062, 0.9967, 0.6728], ["O", 0.9437, 0.3443, 0.3318], ["O", 0.8994, 0.757, 0.1339], ["O", 0.1438, 0.6106, 0.3209], ["Hf", 0.5487, 0.7982, 0.4735], ["Al", 0.4441, 0.4244, 0.5578], ["O", 0.9066, 0.0369, 0.4979], ["O", 0.8707, 0.0467, 0.241], ["Hf", 0.6833, 0.7376, 0.2087], ["O", 0.3899, 0.0764, 0.7274], ["O", 0.9423, 0.5656, 0.4353]]}, "run_times": ["r²SCAN and HSE06 on the channel's crystal in our DFT code (8 atoms): 26 s on 16 vCPUs (Intel Xeon).", "melt, quench and vibrations of the glass with PET-MAD, 6 runs (110 atoms): 1,183 to 3,055 s each on 4 vCPUs (AMD EPYC, Intel Xeon).", "r²SCAN relaxation of the glass in our DFT code, 6 runs (110 atoms): 103 to 421 s each on 16 vCPUs (AMD EPYC, Intel Xeon).", "levels of the glass in our DFT code, once with HSE06 and twice with dielectric-dependent PBE0, 6 runs (110 atoms): 289 to 497 s each on 16 vCPUs (AMD EPYC).", "melt and quench of the insulator on the channel with PET-MAD, 10 runs (225 atoms): 495 to 1,260 s each on 16 vCPUs (AMD EPYC, Intel Xeon).", "r²SCAN relaxation of the stack in our DFT code, 10 runs (225 atoms): 121 to 373 s each on 16 vCPUs (AMD EPYC, Intel Xeon)."]}